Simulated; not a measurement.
{"formula": "K2Y2UTe6", "space_group": "C2/m", "property": "orbital make-up of the electronic states", "method": {"name": "r²SCAN+rVV10, with Löwdin's projections of the states", "program": "our DFT code", "known_error": "In our tests on 61 crystals, our DFT code and VASP agreed within 0.05 eV on a centre and 1 point on a share nine times in ten, but another choice of orbitals often changes a share by 10 to 60% of itself, and typically moves a centre by 0.1 eV, or by 0.3 for an early metal's d and 0.7 for a metal's p."}, "notes": ["Our DFT code projects the states on free atoms' orbitals, made orthogonal by Löwdin's method, and our own script averages over energy, so counts and shares are approximate.", "A shell's centre is the mean energy of the middle 80% of its filled states, over all its element's atoms, and its marks are the means around their 10% and 90% points. Its count includes its share of the bonds, so a formally empty shell has one too.", "Energies are from the valence-band top, and states are counted down to −12 eV, or −17 for K 3p, Y 4d, U 6d, Te 5s and Te 5p. A shell may have gaps between its marks, so its centre is a mean and needn't be a level. Weight in a distant band can pull a mark far out, and the centre too.", "In reality the 5f states of U are much changed by spin–orbit coupling and by correlation, which are left out, so their figures are only a rough guide.", "The shares of the highest filled and the lowest empty state are means over any states that are degenerate with them. Those within 0.3 eV can differ, since a flatter band nearby can outweigh that state.", "The rest of the states lies in shells that aren't named, such as most elements' outer s, or in no orbital, as between the atoms. Most metals' empty p shells aren't projected on, so their neighbours' counts and shares take in part of that weight.", "The d shells of Y and U are wide enough to take in part of the neighbours' states, so their weight in the filled states can be too high.", "These states are calculated without spin–orbit coupling, which would split Te 5p.", "The remaining notes are on the crystal's structure and ground state.", "A partly filled 5f shell has several states in r²SCAN, and a calculation can end in one that is up to 0.1 eV per atom above the lowest, with another gap and another ranking of the magnetic orders.", "The ground state's moments on uranium are the spins alone, without the orbital moments that spin–orbit coupling brings. The real moments on uranium, and their order, may be quite different, or they may vanish.", "Spin–orbit coupling, which is left out, splits the 5f bands of uranium, and may change the band gap markedly.", "With moments on an open 5f shell, the gap in r²SCAN+rVV10 was typically one to two thirds of HSE06's in our tests, both without spin–orbit coupling, which may narrow them.", "r²SCAN+rVV10 can choose the wrong magnetic order, or give one to a crystal that really has none."], "caution": "The crystal's structure or ground state is in some doubt; see the notes after the results.", "structure": {"cell": {"a": 7.638, "b": 13.274, "c": 8.605, "beta": 107.45}, "sites": [["K", "4g", 0, 0.1668, 0], ["Y", "4h", 0, 0.3323, 0.5], ["U", "2c", 0, 0, 0.5], ["Te", "4i", 0.2632, 0, 0.29], ["Te", "8j", 0.2382, 0.1649, 0.7117]], "relaxed_in": "r²SCAN+rVV10", "starting_structure": "a calculated one from the Alexandria database"}, "values": {"filled_shells": {"K 3p": {"electrons_per_atom": 6.0, "centre_eV": -13.99, "lower_mark_eV": -14.0, "upper_mark_eV": -13.9}, "Y 4d": {"electrons_per_atom": 1.8, "centre_eV": null, "lower_mark_eV": null, "upper_mark_eV": -1.3}, "U 6d": {"electrons_per_atom": 2.4, "centre_eV": null, "lower_mark_eV": null, "upper_mark_eV": -1.6}, "U 5f": {"electrons_per_atom": 2.9, "centre_eV": -0.63, "lower_mark_eV": -1.6, "upper_mark_eV": -0.2}, "Te 5s": {"electrons_per_atom": 1.7, "centre_eV": -10.32, "lower_mark_eV": -10.7, "upper_mark_eV": -9.6}, "Te 5p": {"electrons_per_atom": 4.7, "centre_eV": -1.9, "lower_mark_eV": -3.0, "upper_mark_eV": -0.9}}, "shares_within_0.3_eV_of_the_valence_band_top_percent": {"U 5f": 75, "Te 5p": 20, "Y 4d": 3, "the rest": 1}, "shares_within_0.3_eV_of_the_conduction_band_bottom_percent": {"U 5f": 75, "Te 5p": 16, "Y 4d": 5, "the rest": 2}, "shares_of_the_highest_filled_state_percent": {"Te 5p": 50, "U 5f": 48, "Y 4d": 1, "the rest": 1}, "shares_of_the_lowest_empty_state_percent": {"U 5f": 80, "Te 5p": 10, "Y 4d": 8, "Te 5s": 1, "the rest": 2}}, "ground_state": {"method": "r²SCAN+rVV10", "program": "our DFT code", "energy_above_hull_meV_per_atom": null, "magnetic_order": "antiferromagnetic"}, "notes_on_the_results": {"notes": ["Part of Y 4d lies far down, among the s bands, which pull its lower mark down to −8.7 eV, and can pull its centre too, which comes out at −2.54 eV, so neither is given as a value.", "Part of U 6d lies far down, among the s bands, which pull its lower mark down to −10.4 eV, and can pull its centre too, which comes out at −3.20 eV, so neither is given as a value.", "The highest energy at which K 3p holds most of the states is −13.94 eV, and the next band begins 2.85 eV above that.", "The remaining notes are on the crystal's structure and ground state.", "The spins lie 7.6 Å or more apart and hardly couple, so they would be paramagnetic at all but the lowest temperatures.", "An order of the f orbitals strains the crystal by up to 0.4%, which is averaged out in the structure that is given.", "The f electrons can settle in several states here, and a plain start needn't reach the lowest. So after a first relaxation and search of the magnetic orders, our DFT code searched for it, on coarse settings and with no symmetry imposed. The r²SCAN+rVV10 structure and order were then found again, starting from that search's orbitals, which may have less symmetry than the structure that is given. A lower state may still exist, as in a larger cell. The crystal isn't compared with competing phases, since their orbitals weren't searched in that way. The ground state wasn't run with spin–orbit coupling, since such a run can't be started from chosen orbitals here."]}, "run_times": {"this_property": ["Our DFT code, r²SCAN+rVV10 single point with density of states (22 atoms, 48 k-points, 280-point k-mesh for the density of states, spin-polarised): 13 min on 16 vCPUs (Intel Xeon)."]}}